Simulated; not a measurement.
{"formula": "Ra2CaTe3", "space_group": "P-3m1", "property": "electric field gradients and quadrupole couplings", "method": {"name": "r²SCAN+rVV10", "program": "dft", "known_error": "In our tests on 74 crystals, 83 quadrupole couplings of various elements lay typically 10% from the measured ones, and within 25% four times in five, though small ones can be far off."}, "notes": ["The gradients are for atoms at rest. Vzz is the tensor's principal value of largest size. A coupling is the size of eQVzz/h, for the isotope's tabulated quadrupole moment Q (Stone, IAEA, INDC(NDS)-0833, 2021). A site's number counts its element's sites in the structure's order.", "Spin–orbit coupling is left out, which can move the gradients at and beside Te. In our tests it moved some heavy elements' by next to nothing, and Bi's in Bi₂Se₃ by over half.", "We haven't compared a gradient at Ra with measurement, so the known error doesn't cover it.", "The remaining notes are on the crystal's structure and ground state.", "Nearly all the compounds of Ra from which the hull is built are copies of like elements' compounds, so a missing competing phase is likelier than usual.", "The gap in r²SCAN+rVV10 is typically 20 to 30% too narrow, by our tests.", "With spin–orbit coupling a gap in r²SCAN+rVV10 is usually too narrow, so it needn't be nearer the real one than the gap without."], "structure": {"cell": {"a": 4.883, "c": 12.071}, "sites": [["Ra", "2d", "1/3", "2/3", 0.3198], ["Ca", "1a", 0, 0, 0], ["Te", "1b", 0, 0, 0.5], ["Te", "2d", "1/3", "2/3", 0.861]], "relaxed_in": "r²SCAN+rVV10", "starting_structure": "a guess, made by putting other elements into another crystal's structure, with its cell estimated from like compounds, by learned potentials and a fit to DFT's volumes"}, "values": {"sites": {"Ra": {"Vzz_1e21_V_per_m2": -5.11, "asymmetry": 0.0}, "Ca": {"Vzz_1e21_V_per_m2": 0.66, "asymmetry": 0.0, "Vzz_axis": "along c", "isotope": "43Ca", "quadrupole_coupling_size_MHz": 0.648, "highest_NQR_line_MHz": 0.139}, "Te1": {"Vzz_1e21_V_per_m2": 3.51, "asymmetry": 0.0}, "Te2": {"Vzz_1e21_V_per_m2": -2.82, "asymmetry": 0.0}}}, "ground_state": {"method": "r²SCAN+rVV10", "program": "dft", "energy_above_hull_meV_per_atom": 39, "magnetic_order": "none"}, "run_times": {"this_property": ["r²SCAN+rVV10 single point with electric field gradients (6 atoms, 192 k-points): 21 s on 4 vCPUs (Intel Xeon)."]}}